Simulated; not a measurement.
{"formula": "Zn4(P2S6)3", "space_group": "C2/m", "property": "point defect", "of": {"defect": "Cl on S's site", "site": ["S", "8j", 0.0842, 0.3498, 0.3419]}, "method": {"name": "r²SCAN+rVV10 supercell at one k-point, searched from several starting structures in PBEsol, corrected for its size, and set against HSE06's band edges", "program": "VASP 6.6.1, with our DFT code for the band edges and the permittivity, and pydefect 0.10.1 for the correction", "known_error": "Twenty donors' levels were 0.15 eV from measured ones on average, but the seven deeper than 0.1 eV were 0.4 off and the worst 1.4; formation energies were 0.5 eV off for Schottky and Frenkel pairs, nearly all in halides, and a like calculation of neutral oxygen vacancies was 0.8 eV off."}, "notes": ["The remaining notes are on the crystal's structure and ground state.", "The gap in r²SCAN+rVV10 is typically 20 to 30% too narrow, by our tests."], "caution": "Some of these results are doubtful; see the notes after them.", "values": {"host_band_gap_eV": 2.77, "stable_charges": [1, 0, -1], "transition_levels": [{"charges": "+1/0", "above_valence_band_eV": 1.49, "below_conduction_band_eV": 1.27}, {"charges": "0/-1", "above_valence_band_eV": 1.58, "below_conduction_band_eV": 1.18}], "formation_energy_with_fermi_level_at_valence_band_top_eV": {"+1": -0.15, "0": 1.34, "-1": 2.92}, "formation_energy_with_fermi_level_in_mid_gap_eV": 1.23, "growth_for_these_energies": {"favours_the_defect": "most", "chemical_potentials_from_elements_at_0_K_eV": {"Cl": -1.29, "S": -0.28}, "in_equilibrium_with": ["solid P₄S₇ from the Materials Project", "solid ZnCl₂ from the Materials Project", "solid Zn₂P₂S₆ from the Materials Project"]}, "unpaired_electrons": {"+1": 0, "0": 1, "-1": 0}, "capture_of_a_carrier": {"charge_before": 0, "captures": "hole", "zero_phonon_line_eV": 1.49, "relaxation_energy_eV": 1.03, "mean_phonon_energy_meV": 22, "huang_rhys_factor": 47.1, "classical_barrier_to_nonradiative_capture_eV": 0.05, "emission_peak_if_radiative_eV": null, "emission_width_at_300_K_eV": null}}, "structure": {"cell": {"a": 18.169, "b": 10.608, "c": 6.531, "beta": 95.74}, "sites": [["Zn", "8j", 0.1255, 0.1738, 0.1751], ["P", "4i", 0.0241, 0, 0.8495], ["P", "4i", 0.2805, 0, 0.1228], ["P", "4i", 0.3751, 0, 0.7923], ["S", "4i", 0.0733, 0, 0.3441], ["S", "4i", 0.2583, 0, 0.7954], ["S", "4i", 0.3966, 0, 0.119], ["S", "8j", 0.0804, 0.1621, 0.829], ["S", "8j", 0.0842, 0.3498, 0.3419], ["S", "8j", 0.2474, 0.3383, 0.7469]], "relaxed_in": "r²SCAN+rVV10", "starting_structure": "a measured one from the Crystallography Open Database"}, "ground_state": {"method": "r²SCAN+rVV10", "program": "our DFT code", "energy_above_hull_meV_per_atom": 0, "magnetic_order": "none"}, "notes_on_the_results": {"notes": ["Charges from +1 to −1 were calculated, in a supercell of 56 atoms whose images lie 10.6 Å apart. There, at one mean-value k-point, away from Γ, VASP relaxed 13 defect structures with PBEsol, and then, with r²SCAN+rVV10, the best at each charge that the defect held. A relaxation stops, often at its first step in the second functional, once it is predicted to gain under 4 meV more in the first or 8 meV in the second, and that gain is counted. One that runs out of steps may have up to 50 meV left. The size correction (after Kumagai and Oba) uses a static permittivity of 4.8 to 7.5 by axis. Of three sites it is on the one that is lowest at a charge of +1, by 0.39 and 0.61 eV in PBEsol. Its other charges were started only there, and on another site its levels may differ. Of the six sites that S has, only three were calculated.", "Aligned by the mean electrostatic potential, HSE06's valence-band top lies 0.43 eV below r²SCAN+rVV10's, and its conduction-band bottom 0.37 eV above r²SCAN+rVV10's, whose gap is 1.97 eV with the supercell's settings. Unless it is said below, a deep level stays put while those edges move, so its depth changes by that edge's shift.", "At a charge of +1, it has 1 P at 2.09 Å and 1 Zn at 2.53 Å, where S had 1 P at 2.00 Å and 1 Zn at 2.32 Å. At a charge of 0, with one unpaired electron and 74% of the atoms' spin on one P, one Cl and one S, it has 1 Zn at 2.28 Å and 1 P at 2.58 Å, where S had 1 P at 2.00 Å and 1 Zn at 2.32 Å, and lies 0.4 Å off the site. At a charge of −1, it has 1 Zn at 2.21 Å, where S had 1 P at 2.00 Å and 1 Zn at 2.32 Å (of which 1 P is now 3.01 Å away), and lies 0.9 Å off the site.", "At a charge of 0 the defect can capture a hole from the valence-band top, which frees 1.49 eV. The atoms then move, by 5.8 amu^½ Å in mass-weighted distance, and give 1.03 eV to phonons, so the emission peaks at 0.47 eV. Of that relaxation, 0.04 eV is the correction for the cell's size, mostly for the ions' polarisation beyond it. The motion and its forces are only those within the cell. By the forces that set off that motion, the phonons' mean energy is 22 meV, and so the Huang–Rhys factor is 47. That makes the band 0.35 eV wide at half its height in the cold, and 0.56 eV at 300 K. The two states' parabolas cross 0.05 eV up, which is the classical barrier to capture without light. Any error in HSE06's gap passes into these energies. Stiff modes rule the phonons' mean energy, so the Huang–Rhys factor is a lower bound. By these energies so much of what the capture frees goes to phonons that it would hardly give light, so its peak and width are only for information. In our tests in GaN, this method's emission peaks were 0.15 to 0.9 eV too low.", "Cl₂ is taken as no richer than at 1000 K and 1 bar, and all else is at 0 K. With the Fermi level less than 0.15 eV above the valence-band top its energy is below zero, so it would form until it had pushed the Fermi level back.", "The charge 0 is stable by only 0.04 eV, which is within this method's error, so it may not be stable at all. Only the nearest neighbours are listed, so longer bonds may be left out. HSE06 often makes so wide a gap too narrow, by a few tenths of an eV or, in the widest, by over 2 eV, so levels may lie further from one edge or both than is given, and one just inside the true gap may be missed. The edges' error also passes into the formation energies of charged states, and of those with a shallow or localised carrier."]}, "run_times": {"this_property": ["Our DFT code, r²SCAN single point (28 atoms, 24 k-points): 19 s on 4 vCPUs (AMD EPYC).", "Our DFT code, r²SCAN single point (28 atoms, 64 k-points): 10 s on 16 vCPUs (AMD EPYC).", "Our DFT code, r²SCAN single point with band energies, 4 runs (28 atoms): from 8 s (24 k-points, bands at 11 k-points) to 14 s (24 k-points, bands at 47 k-points) on 16 vCPUs (AMD EPYC), summing to 44 s.", "Our DFT code, HSE06 single point with band energies (28 atoms, 30 k-points, bands at 2 k-points): 5.5 min on 32 vCPUs (AMD EPYC).", "Our DFT code, r²SCAN DFPT Γ-point phonons, permittivity and Born charges with their ground state (28 atoms, 30 k-points, further k-points of its own for the field's response): 2.6 min on 16 vCPUs (AMD EPYC).", "pydefect, finite-size charge corrections, 14 runs: 2 to 4 s each on 4 vCPUs (Intel Xeon), summing to 42 s.", "Its runs, timed or not, include those on the perfect crystal, and any on an element, but not those behind its hull of competing phases."]}}